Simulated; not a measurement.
{"formula": "CsLi2SbS4", "space_group": "I-42m", "property": "effective masses", "method": {"name": "r²SCAN+rVV10 without spin–orbit coupling or phonons, as the bare bands' conductivity masses, averaged over each edge's carriers at 300 K", "program": "The DFT code and BoltzTraP2 26.3.1", "known_error": "In our tests against HSE06 with spin–orbit coupling, r²SCAN's mean masses were 8% off for the electrons of 12 semiconductors and 13% off for the holes of nine, which were mostly too light."}, "notes": ["A carrier's mass is the harmonic mean over directions.", "The distance to the next band is the least at one k-point, among the states within 0.1 eV of the edge.", "Spin–orbit coupling on its heavy atoms can change the masses markedly.", "Coordinates of k are in the reciprocal axes of the conventional cell.", "The remaining notes are on the crystal's structure and ground state.", "The gap in r²SCAN+rVV10 is typically 20 to 30% too narrow, by our tests."], "caution": "Some of these results are doubtful; see the notes after them.", "values": {"electron_mass_mₑ": 0.77, "electron_masses_by_direction_mₑ": {"in the ab plane": 0.84, "along c": 0.66}, "electron_density_of_states_mass_mₑ": 0.73, "effective_density_of_conduction_states_at_300_K_per_cm3": 1.6e+19, "conduction_bottom_at": "zone-boundary point k = (0, 0, 1)", "distance_to_the_next_conduction_band_eV": 1.67, "hole_mass_mₑ": 2.3, "hole_masses_by_direction_mₑ": {"in the ab plane": 1.7, "along c": 5.8}, "hole_density_of_states_mass_mₑ": 7.2, "effective_density_of_valence_states_at_300_K_per_cm3": 4.9e+20, "valence_top_at": "zone-boundary point k = (0.5, 0.5, 0)", "distance_to_the_next_valence_band_eV": 0.0}, "structure": {"cell": {"a": 6.896, "c": 8.846}, "sites": [["Cs", "2a", 0, 0, 0], ["Li", "4d", 0, 0.5, 0.25], ["Sb", "2b", 0, 0, 0.5], ["S", "8i", 0.1929, 0.1929, 0.3419]], "relaxed_in": "r²SCAN+rVV10", "starting_structure": "a calculated one from the Alexandria database"}, "ground_state": {"method": "r²SCAN+rVV10", "program": "dft", "energy_above_hull_meV_per_atom": 50, "magnetic_order": "none"}, "notes_on_the_results": {"notes": ["HSE06 puts the valence top at Γ, so the holes' masses may differ from these.", "With spin–orbit coupling the valence top is at Γ, so the holes' masses may differ from these."]}, "run_times": {"this_property": ["r²SCAN+rVV10 single point with band energies (8 atoms, 75 k-points, bands at 40 k-points): 11 s on 4 vCPUs (AMD EPYC).", "r²SCAN+rVV10 single point with band energies, 4 runs (8 atoms, 75 k-points): from 14 s (bands at 248 k-points) to 29 s (bands at 320 k-points) on 16 vCPUs (Intel Xeon), summing to 79 s.", "BoltzTraP2, band interpolation and Boltzmann transport (8 atoms, 4 bands, 492 irreducible k-points): 6 s on 4 vCPUs (AMD EPYC).", "Together these used 22 vCPU-minutes."]}}